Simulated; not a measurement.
{"formula": "CaIrF6", "space_group": "R-3", "property": "magnetic ordering temperature, exchange couplings and magnons", "method": {"name": "r²SCAN fit to collinear orders' energies, with a classical Monte Carlo", "program": "The DFT code and UppASD 6.0.2", "known_error": "On insulators in our tests, it came within a quarter of the measured ordering temperature for 8 of 17, and was mostly too high."}, "notes": ["These values belong to the calculated collinear order, which may well not be the real one, and another order would have others.", "The couplings are from the energies of collinear orders, with the relaxed crystal held. 14 runs were made, in cells of up to 32 atoms. The k-meshes have 40 to 98 points.", "The Curie–Weiss temperature is much rougher than an ordering temperature, and can have the wrong sign where couplings compete.", "A coupling's neighbours are the number of such pairs that an atom of its first site has, on average.", "With the same couplings, quantum spins S would have mean-field and Curie–Weiss temperatures (S + 1)/S times as large as these classical ones.", "The values leave out spin–orbit coupling.", "The remaining notes are on the crystal's structure and ground state.", "With spin–orbit coupling a gap in r²SCAN is usually too narrow, so it needn't be nearer the real one than the gap without.", "The magnetic orders were compared without spin–orbit coupling, which is strong on Ir, and can change which is lowest.", "r²SCAN can choose the wrong magnetic order, or give one to a crystal that really has none."], "caution": "The crystal's structure or ground state is in some doubt; see the notes after the results.", "values": {"curie_temperature_K": 0.92, "mean_field_temperature_K": 1.2, "curie_weiss_temperature_K": 1.2, "model_keeps_the_order": true, "magnon_bandwidth_meV": 1.3, "spin_wave_stiffness_meV_Å2": 2.9, "exchange_stiffness_pJ_per_m": 0.01, "mean_spins_with_what_they_induce_μB": {"Ir": 1.0}, "chief_couplings": [{"pair": "Ir–Ir", "distance_Å": 5.29, "neighbours": 6, "J_meV": 0.0}, {"pair": "Ir–Ir", "distance_Å": 5.8, "neighbours": 6, "J_meV": 0.05}, {"pair": "Ir–Ir", "distance_Å": 7.85, "neighbours": 6, "J_meV": 0.0}]}, "structure": {"cell": {"a": 5.29, "c": 14.804}, "sites": [["Ca", "3a", 0, 0, 0], ["Ir", "3b", 0, 0, 0.5], ["F", "18f", 0.0325, 0.3752, 0.2441]], "relaxed_in": "r²SCAN", "starting_structure": "a calculated one, made by putting other elements into a structure from the Materials Project or the Crystallography Open Database and relaxing it with the learned potential PET-OMat"}, "ground_state": {"method": "r²SCAN", "program": "dft", "energy_above_hull_meV_per_atom": 0, "magnetic_order": "ferromagnetic", "kind_of_order_is_decided_in_this_method": false}, "notes_on_the_results": {"notes": ["They are fitted to E = −Σ J e·e over pairs of unit vectors, so a positive J favours parallel spins. There are 4 couplings, out to 9.2 Å, which take in those of longer bonds. Of the couplings, 1 is too small to tell from none, and taken as none. The fit misses the energies by 0.00 meV per spin, where those energies span 0.32 meV per spin.", "All of one atom's couplings add up to: Ir +0.32 meV.", "In the model this order is stable against every small turn, so no spiral, canting or other order lies lower.", "The magnons are from linear spin-wave theory without anisotropy. Their stiffness is the geometric mean of three principal values that run from 1.7 to 7.8 meV Å².", "The remaining notes are on the crystal's structure and ground state.", "The magnetic order is undecided, since the lowest states are too close to rank with confidence.", "The gap depends on the order: in r²SCAN and on the same k-points, another state, with opposed spins and no net moment, has a gap that is 0.09 eV wider.", "Without a U, the gap in r²SCAN of a compound with moments on an open d shell can be several times too narrow.", "Spin–orbit coupling takes the ground state's largest spin moment from 0.52 to 0.33 μB."]}, "run_times": {"this_property": ["r²SCAN single point, 12 runs (spin-polarised): from 10 s (16 atoms, 90 k-points) to 25 s (32 atoms, 48 k-points) on 16 vCPUs (AMD EPYC), summing to 3.3 min.", "r²SCAN single point, 2 runs (16 atoms, 98 k-points, spin-polarised): 13 to 15 s each on 4 vCPUs (AMD EPYC).", "UppASD, classical Heisenberg Monte Carlo temperature scan with the model's ground state and spin waves (1 spin and 9 couplings per cell, supercells of some thousands of spins): 25 s on 16 vCPUs (Intel Xeon).", "Together these used 61 vCPU-minutes."]}}